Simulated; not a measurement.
{"formula": "TiNiAl", "space_group": "Amm2", "property": "plasma frequency and Fermi velocity", "method": {"name": "r²SCAN", "program": "The DFT code and BoltzTraP2 26.3.1", "known_error": "In our tests on 28 metals, its plasma frequencies missed the measured ones by 13% in the median and were mostly too high, most of all in the magnets Fe and FeSn, at 1.7 and 2.6 times the measured."}, "notes": ["BoltzTraP2 interpolated the bands from 545 irreducible k-points. The sums over the Fermi surface are at 300 K, without spin–orbit coupling. The plasma frequency is Drude's, unscreened. All electrons are taken to have one mean free path λ, which isn't calculated. Correlations that make electrons heavier are left out.", "These are the figures of the magnetic order that is given, and can change much with that order.", "The remaining notes are on the crystal's structure and ground state.", "r²SCAN can give a metal moments that are too large, or that the real one lacks, and can choose the wrong order."], "caution": "The crystal's structure or ground state is in some doubt; see the notes after the results.", "structure": {"cell": {"a": 7.911, "b": 4.99, "c": 8.411}, "sites": [["Ti", "4c", 0.1723, 0, 0], ["Ti", "4c", 0.2931, 0, 0.3297], ["Ni", "2a", 0, 0, 0.4948], ["Ni", "2b", 0.5, 0, 0.8248], ["Ni", "4d", 0, 0.2395, 0.2511], ["Al", "4c", 0.2375, 0, 0.6728], ["Al", "4e", 0.5, 0.2438, 0.0689]], "relaxed_in": "r²SCAN", "starting_structure": "a calculated one from the Materials Project"}, "values": {"plasma_frequency_eV": 2.37, "rms_fermi_velocity_1e5_m_per_s": 2.13, "resistivity_times_mean_free_path_1e-16_ohm_m2": 20.2, "lowest_plasma_frequency_eV": 2.25, "highest_plasma_frequency_eV": 2.47, "resistivity_times_mean_free_path_along_best_axis_1e-16_ohm_m2": 18.4, "resistivity_times_mean_free_path_along_worst_axis_1e-16_ohm_m2": 21.4, "spin_polarisation_of_current_percent": -34}, "ground_state": {"method": "r²SCAN", "program": "dft", "energy_above_hull_meV_per_atom": 52, "magnetic_order": "ferromagnetic", "kind_of_order_is_decided_in_this_method": false}, "notes_on_the_results": {"notes": ["The plasma frequency is 2.47 eV along a, 2.38 along c and 2.25 along b, with a root mean square of 2.37.", "The resistivity times λ is 18.4 × 10⁻¹⁶ Ω m² along a, 20.9 along c and 21.4 along b, with a harmonic mean of 20.2.", "The mean plasma frequency is 1.37 eV for the majority spin and 1.94 eV for the minority spin, which add in squares. In these sums the two spins have 0.36 and 0.29 states per eV and atom, with root-mean-square velocities of 1.65 and 2.61 × 10⁵ m/s. With one relaxation time, the current's spin polarisation is 34%, in favour of the minority spin.", "The remaining notes are on the crystal's structure and ground state.", "The crystal lies 52 meV per atom above another structure of this formula, one built by analogy with a form of TiNiGa, in space group P-62m.", "The magnetic order is undecided, since the lowest states are too close to rank with confidence."]}, "run_times": {"this_property": ["r²SCAN single point with band energies, 5 runs (12 atoms, 600 k-points, spin-polarised): from 74 s (bands at 545 k-points) to 1.8 min (bands at 320 k-points) on 16 vCPUs (Intel Xeon), summing to 7.3 min.", "BoltzTraP2, band interpolation and Boltzmann transport, 3 runs (12 atoms, 17 bands): from 5 s (228 irreducible k-points) to 7 s (545 irreducible k-points) on 4 vCPUs (AMD EPYC), summing to 18 s.", "Together these used 2.0 vCPU-hours."]}}